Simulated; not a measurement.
{"material": "Ni on InAlP₂(001)", "family": "semiconductors under one contact", "design": {"semiconductor": "InAlP2", "face": "(001)", "contact": "Ni"}, "name": "Ni on InAlP₂(001)", "semiconductor": "InAlP2", "semiconductor_face": "(001)", "contact": "Ni", "contact_structure": "fcc", "contact_space_group": "Fm-3m", "spin": "parallel moments", "terminating_element": null, "segregated_element": null, "method": "Periodic cells of alternating semiconductor and contact, each with two interfaces and its own orientation of the contact, which takes the strain. The learned potential PET-MAD chose each cell's endings and arrangement. Our DFT code then relaxed all but the semiconductor's middle in r²SCAN (PAW, 480 eV). A barrier joins r²SCAN's Fermi level to the bulk's HSE06 band edges through the electrostatic potential in that middle, with spin–orbit coupling in the valence edge. It and the interface energy are means of the cell's two interfaces. The interface energy is against the bulk semiconductor and the strained contact, whose strain energy is the learned potential's, at the chemical potentials given, which are in the middle of any range that is left free, and against the pure element for any added atoms. That with no reservoir has each cell at the potentials that favour it least, of those that the two crystals allow with the difference between the two mixed elements held as given. A relaxation has settled once its forces are under 0.12 eV/Å and the next step promises under 0.03 eV, or once they are under 0.35 eV/Å and two steps have gained under 0.03 eV.", "check_against_measurements": {"summary": "The calculated electron barriers were compared with 84 published values, for cleanly laid metals and a few silicides on 16 semiconductors, and their difference between two semiconductors under one contact was 0.42 eV off (root mean square), or 0.38 eV without two partly finished cases. Diamond, SiC, GaN and ZnO were then set aside, as their barriers had been 0.6 to 1.2 eV off in separate checks of changing the contact, and on the other eleven it was 0.30 eV off, against 0.58 eV for predicting none, with barriers that were 0.16 eV too low on average, and nearly 0.4 eV on ZnS, ZnTe and CdTe. The difference between two contacts on one III–V crystal was worse than predicting none, and so was that between two nitrides or other such compounds on Si or Ge. On Ge, counting a later comparison, six of the seven contacts that were calculated under 0.35 eV measure 0.49 to 0.60. The ordered alloys, InAs, GaSb, AlSb, AlP, BP, BAs, BeTe, CdSe, the polar faces of CdS, compound contacts on any of these but Si and Ge, hole barriers, interface energies and the effect of changing the face are unchecked.", "properties": {"electron barrier": {"bar": "missed, with an error in a change of 0.42 eV, against a bar of 0.40 and 1.50 for predicting no change, once two partly finished cases are counted", "least_change_taken_as_resolved": "0.45 eV"}}, "failed": {"a barrier's change between two contacts on one III–V crystal": "an error in a change of 0.22 eV, against a bar of 0.40 and 0.17 for predicting no change", "a barrier's change between two nitrides or other such compounds on Si or Ge": "an error in a change of 0.36 eV, against a bar of 0.40 and 0.26 for predicting no change"}}, "notes": ["every interface is clean and at 0 K; the search lets the outer 3 to 4 Å of each crystal mix, which for a reactive metal can take up most or all of the contact, as that may be only 11 Å thick", "the search is short and can miss the lowest arrangement, and the barriers have no image lowering or band bending", "the k-mesh is shifted to leave out the zone's centre, so states at a band's very edge aren't sampled; a negative barrier means that the Fermi level lies in the band, and its size is rough", "VASP supplied the band edges' small steps from the k-mesh to the true extrema, and the spin–orbit shift", "the two mixed elements' chemical potentials differ as the energies of formation of InP and AlP do, or as nearly as the contact allows", "the learned potential has no spin; in r²SCAN the moments were set parallel and no other order was tried, though the real crystal may be antiferromagnetic or nonmagnetic", "InAlP₂ is an ordered crystal, which stands for the alloy with equal parts"], "caution": "Some of these results are doubtful; see the notes after them.", "electron_barrier_eV": 1.07, "hole_barrier_eV": 1.16, "hse06_band_gap_eV": 2.23, "interface_energy_J_per_m2": -0.06, "interface_energy_with_no_reservoir_J_per_m2": 0.16, "values_are": "means over the cells", "cells_without_a_result": 0, "barrier_standard_error_eV": 0.14, "barrier_standard_error_is": "from the difference between a cell's two interfaces", "chemical_potentials_against_the_elements_eV": {"In": -0.36, "Al": -1.1, "P": -0.36, "Ni": 0.0}, "cells": [{"contact_face": "(100)", "contact_strains_percent": [1.2, 1.2], "area_angstrom2": 80.5, "formula": "Al20In20Ni98P46", "electron_barrier_eV": 1.01, "hole_barrier_eV": 1.22, "interface_energy_J_per_m2": -0.11, "rough_electron_barriers_at_the_semiconductors_upper_and_lower_faces_from_the_field_in_its_middle_eV": [0.73, 1.29], "depth_of_the_deepest_atom_whose_bonding_differs_from_the_bulks_angstrom": 4.3, "k_mesh": [4, 4, 1], "largest_force_eV_per_angstrom": 0.097, "relaxation_settled": true, "thickest_mixed_layer_angstrom": 3.5, "contact_atoms": 98, "contact_atoms_over_3.6_angstrom_from_the_semiconductors": 38, "structure_from_the_learned_potential": {"lattice_angstrom": [[4.012, 8.024, 0.0], [-8.024, 4.012, 0.0], [-3.013, 2.421, 35.593]], "species": ["P", "Ni", "Ni", "Ni", "Ni", "Ni", "Ni", "Ni", "Ni", "Ni", "Ni", "Ni", "Ni", "P", "P", "P", "Ni", "P", "Ni", "Ni", "Ni", "Ni", "Ni", "Ni", "Ni", "Ni", "P", "P", "Ni", "Ni", "In", "In", "In", "In", "In", "P", "P", "P", "P", "P", "Al", "Al", "Al", "Al", "Al", "P", "P", "P", "P", "P", "In", "In", "In", "In", "In", "P", "P", "P", "P", "P", "Al", "Al", "Al", "Al", "Al", "P", "P", "P", "P", "P", "In", "In", "In", "In", "In", "P", "P", "P", "P", "P", "Al", "Al", "Al", "Al", "Al", "P", "P", "P", "P", "P", "In", "In", "In", "In", "In", "P", "P", "P", "P", "P", "Al", "Ni", "Ni", "Ni", "Ni", "Ni", "Ni", "Ni", "Al", "Ni", "Al", "Ni", "Ni", "P", "Al", "Al", "P", "P", "P", "Ni", "Ni", "Ni", "Ni", "Ni", "Ni", "Ni", "Ni", "Ni", "Ni", "Ni", "Ni", "Ni", "Ni", "Ni", "Ni", "Ni", "Ni", "Ni", "Ni", "Ni", "Ni", "Ni", "Ni", "Ni", "Ni", "Ni", "Ni", "Ni", "Ni", "Ni", "Ni", "Ni", "Ni", "Ni", "Ni", "Ni", "Ni", "Ni", "Ni", "Ni", "Ni", "Ni", "Ni", "Ni", "Ni", "Ni", "Ni", "Ni", "Ni", "Ni", "Ni", "Ni", "Ni", "Ni", "Ni", "Ni", "Ni", "Ni", "Ni", "Ni", "Ni", "Ni", "Ni", "Ni"], "cartesian_positions_angstrom": [[0.162, 2.082, -14.585], [-0.49, 6.864, -14.216], [-3.211, 9.286, -14.145], [2.306, 4.895, -14.133], [-2.62, 4.241, -14.126], [-5.098, 4.001, -14.111], [1.96, 7.31, -14.099], [-0.797, 9.25, -14.059], [-2.985, 6.738, -14.032], [-5.472, 6.469, -14.022], [-2.21, 1.734, -13.968], [-0.136, 4.299, -13.971], [-7.624, 3.859, -13.945], [-3.878, 2.72, -12.912], [-4.231, 7.994, -12.75], [-3.739, 5.224, -12.536], [-0.139, 2.058, -12.482], [-0.009, 7.842, -12.38], [0.942, 5.937, -12.346], [-2.062, 10.669, -12.301], [-1.598, 5.772, -12.264], [-4.608, 10.117, -12.251], [-5.869, 5.161, -12.029], [-2.14, 8.212, -11.947], [-6.141, 7.723, -11.801], [2.126, 8.189, -11.742], [-0.225, 4.165, -11.747], [-7.695, 4.014, -11.733], [-2.238, 3.419, -11.755], [0.021, 9.593, -11.077], [1.976, 6.01, -9.977], [-2.257, 9.802, -9.89], [-2.018, 6.486, -9.884], [-1.799, 1.831, -9.786], [-5.97, 6.258, -9.76], [-0.042, 9.999, -8.423], [-0.004, 6.053, -8.329], [-3.95, 6.042, -8.261], [-4.118, 10.011, -8.245], [0.073, 2.013, -8.172], [-3.997, 3.971, -7.069], [0.012, 8.045, -7.032], [-0.028, 4.07, -6.984], [-4.02, 8.018, -6.934], [-3.993, 12.02, -6.943], [-5.975, 3.999, -5.705], [1.981, 4.017, -5.68], [2.001, 8.029, -5.692], [-2.03, 4.008, -5.703], [-1.984, 8.03, -5.693], [-2.006, 10.03, -4.14], [-6.018, 6.018, -4.14], [2.006, 6.018, -4.14], [-2.006, 2.006, -4.14], [-2.006, 6.018, -4.14], [0.0, 10.03, -2.588], [-4.012, 6.018, -2.588], [-4.012, 10.03, -2.588], [0.0, 2.006, -2.588], [0.0, 6.018, -2.588], [-4.012, 4.012, -1.294], [-4.012, 8.024, -1.294], [0.0, 0.0, -1.294], [0.0, 4.012, -1.294], [0.0, 8.024, -1.294], [-6.018, 4.012, 0.0], [2.006, 4.012, 0.0], [2.006, 8.024, 0.0], [-2.006, 4.012, 0.0], [-2.006, 8.024, 0.0], [-2.006, 10.03, 1.552], [-6.018, 6.018, 1.552], [2.006, 6.018, 1.552], [-2.006, 2.006, 1.552], [-2.006, 6.018, 1.552], [0.0, 10.03, 3.104], [-4.012, 6.018, 3.104], [-4.012, 10.03, 3.104], [0.0, 2.006, 3.104], [0.0, 6.018, 3.104], [-4.012, 4.012, 4.398], [-4.012, 8.024, 4.398], [0.0, 0.0, 4.398], [0.0, 4.012, 4.398], [0.0, 8.024, 4.398], [-6.018, 4.13, 5.7], [2.037, 3.92, 5.747], [2.004, 8.008, 5.694], [-2.016, 3.983, 5.691], [-2.023, 8.073, 5.678], [-1.974, 6.027, 7.164], [-2.128, 10.17, 7.187], [2.085, 5.967, 7.226], [-2.031, 1.981, 7.272], [-6.013, 6.005, 7.5], [-0.098, 9.807, 8.858], [0.125, 5.824, 8.872], [-0.111, 2.128, 8.944], [-3.844, 5.523, 9.085], [-4.099, 10.426, 9.055], [-2.207, 8.618, 9.528], [-4.709, 3.66, 9.701], [2.768, 8.361, 9.694], [-1.854, 6.308, 9.708], [0.216, 7.869, 9.908], [1.884, 5.89, 10.261], [-5.574, 5.873, 10.477], [-3.816, 9.369, 11.019], [-0.452, 4.631, 11.007], [-0.042, 2.277, 11.067], [-2.511, 2.142, 11.131], [-2.945, 4.546, 11.15], [-0.986, 9.779, 11.185], [-5.797, 7.939, 11.157], [-3.56, 11.869, 11.2], [-3.465, 6.949, 11.309], [1.883, 7.613, 11.623], [-0.911, 7.381, 11.703], [-5.186, 4.07, 11.769], [0.664, 6.16, 12.77], [-1.809, 5.84, 12.877], [-6.676, 5.29, 12.89], [0.955, 3.72, 12.88], [0.416, 8.665, 12.904], [-1.445, 3.416, 12.895], [-1.103, 0.978, 12.908], [-2.244, 8.417, 12.938], [-2.418, 10.779, 12.954], [3.17, 6.492, 12.942], [-4.648, 8.06, 13.011], [-3.838, 3.066, 13.031], [-4.254, 5.564, 13.066], [-0.388, 4.808, 14.643], [-0.718, 7.256, 14.625], [-5.675, 6.665, 14.693], [2.022, 5.131, 14.668], [1.769, 7.577, 14.649], [-2.509, 2.01, 14.694], [-2.812, 4.491, 14.699], [-3.185, 6.976, 14.69], [-3.514, 9.446, 14.711], [-3.783, 11.908, 14.665], [-0.078, 2.343, 14.646], [-1.006, 9.716, 14.68], [-5.35, 4.16, 14.706], [0.677, 6.208, 16.353], [0.388, 8.65, 16.342], [-4.584, 8.049, 16.368], [3.131, 6.515, 16.371], [-1.152, 0.935, 16.37], [-1.453, 3.408, 16.37], [-1.77, 5.893, 16.361], [-2.09, 8.347, 16.353], [-2.418, 10.811, 16.375], [-6.739, 5.259, 16.357], [0.976, 3.732, 16.362], [-3.941, 3.087, 16.357], [-4.265, 5.571, 16.352], [1.761, 7.596, 18.082], [-2.549, 2.018, 18.048], [-3.491, 9.424, 18.062], [-3.796, 11.898, 18.088], [-0.071, 2.324, 18.07], [-0.385, 4.814, 18.051], [-0.688, 7.294, 18.05], [-1.018, 9.727, 18.046], [-5.352, 4.175, 18.048], [-5.674, 6.642, 18.05], [2.062, 5.111, 18.055], [-2.87, 4.49, 18.007], [-3.182, 6.964, 18.03], [-1.168, 0.98, 19.784], [-1.458, 3.42, 19.736], [-2.389, 10.794, 19.761], [-6.726, 5.221, 19.799], [0.988, 3.753, 19.753], [0.681, 6.211, 19.756], [0.382, 8.715, 19.782], [-3.971, 3.092, 19.748], [-4.279, 5.569, 19.726], [-4.576, 7.996, 19.734], [3.128, 6.472, 19.741], [-1.77, 5.907, 19.721], [-2.094, 8.314, 19.742]]}, "structure_relaxed_in_r2scan": {"lattice_angstrom": [[4.012, 8.024, 0.0], [-8.024, 4.012, 0.0], [-3.005, 2.424, 35.683]], "species": ["P", "Ni", "Ni", "Ni", "Ni", "Ni", "Ni", "Ni", "Ni", "Ni", "Ni", "Ni", "Ni", "P", "P", "P", "Ni", "P", "Ni", "Ni", "Ni", "Ni", "Ni", "Ni", "Ni", "Ni", "P", "P", "Ni", "Ni", "In", "In", "In", "In", "In", "P", "P", "P", "P", "P", "Al", "Al", "Al", "Al", "Al", "P", "P", "P", "P", "P", "In", "In", "In", "In", "In", "P", "P", "P", "P", "P", "Al", "Al", "Al", "Al", "Al", "P", "P", "P", "P", "P", "In", "In", "In", "In", "In", "P", "P", "P", "P", "P", "Al", "Al", "Al", "Al", "Al", "P", "P", "P", "P", "P", "In", "In", "In", "In", "In", "P", "P", "P", "P", "P", "Al", "Ni", "Ni", "Ni", "Ni", "Ni", "Ni", "Ni", "Al", "Ni", "Al", "Ni", "Ni", "P", "Al", "Al", "P", "P", "P", "Ni", "Ni", "Ni", "Ni", "Ni", "Ni", "Ni", "Ni", "Ni", "Ni", "Ni", "Ni", "Ni", "Ni", "Ni", "Ni", "Ni", "Ni", "Ni", "Ni", "Ni", "Ni", "Ni", "Ni", "Ni", "Ni", "Ni", "Ni", "Ni", "Ni", "Ni", "Ni", "Ni", "Ni", "Ni", "Ni", "Ni", "Ni", "Ni", "Ni", "Ni", "Ni", "Ni", "Ni", "Ni", "Ni", "Ni", "Ni", "Ni", "Ni", "Ni", "Ni", "Ni", "Ni", "Ni", "Ni", "Ni", "Ni", "Ni", "Ni", "Ni", "Ni", "Ni", "Ni", "Ni"], "cartesian_positions_angstrom": [[0.168, 2.078, -14.583], [-0.505, 6.839, -14.208], [-3.22, 9.285, -14.16], [2.31, 4.896, -14.15], [-2.617, 4.246, -14.158], [-5.111, 4.014, -14.137], [1.948, 7.305, -14.115], [-0.792, 9.238, -14.046], [-3.004, 6.742, -14.037], [-5.51, 6.474, -14.046], [-2.214, 1.75, -14.014], [-0.134, 4.288, -13.986], [-7.632, 3.832, -13.978], [-3.886, 2.743, -12.922], [-4.218, 8.004, -12.702], [-3.729, 5.195, -12.531], [-0.156, 2.04, -12.487], [0.032, 7.849, -12.372], [0.936, 5.92, -12.352], [-2.068, 10.665, -12.314], [-1.6, 5.746, -12.263], [-4.622, 10.126, -12.272], [-5.844, 5.162, -11.989], [-2.118, 8.182, -11.946], [-6.125, 7.732, -11.766], [2.134, 8.169, -11.707], [-0.214, 4.144, -11.752], [-7.687, 4.018, -11.742], [-2.225, 3.402, -11.766], [0.022, 9.609, -11.083], [1.986, 5.991, -9.978], [-2.244, 9.803, -9.892], [-2.026, 6.468, -9.887], [-1.811, 1.842, -9.768], [-5.975, 6.254, -9.733], [-0.044, 10.01, -8.408], [-0.003, 6.056, -8.336], [-3.946, 6.039, -8.25], [-4.109, 10.01, -8.252], [0.066, 2.016, -8.161], [-4.003, 3.974, -7.061], [0.01, 8.043, -7.035], [-0.031, 4.08, -6.982], [-4.016, 8.017, -6.938], [-3.996, 12.017, -6.942], [-5.983, 4.002, -5.696], [1.983, 4.019, -5.679], [1.998, 8.028, -5.689], [-2.031, 4.011, -5.696], [-1.985, 8.031, -5.687], [-2.006, 10.03, -4.14], [-6.018, 6.018, -4.14], [2.006, 6.018, -4.14], [-2.006, 2.006, -4.14], [-2.006, 6.018, -4.14], [0.0, 10.03, -2.588], [-4.012, 6.018, -2.588], [-4.012, 10.03, -2.588], [0.0, 2.006, -2.588], [0.0, 6.018, -2.588], [-4.012, 4.012, -1.294], [-4.012, 8.024, -1.294], [0.0, 0.0, -1.294], [0.0, 4.012, -1.294], [0.0, 8.024, -1.294], [-6.018, 4.012, 0.0], [2.006, 4.012, 0.0], [2.006, 8.024, 0.0], [-2.006, 4.012, 0.0], [-2.006, 8.024, 0.0], [-2.006, 10.03, 1.552], [-6.018, 6.018, 1.552], [2.006, 6.018, 1.552], [-2.006, 2.006, 1.552], [-2.006, 6.018, 1.552], [0.0, 10.03, 3.104], [-4.012, 6.018, 3.104], [-4.012, 10.03, 3.104], [0.0, 2.006, 3.104], [0.0, 6.018, 3.104], [-4.012, 4.012, 4.398], [-4.012, 8.024, 4.398], [0.0, 0.0, 4.398], [0.0, 4.012, 4.398], [0.0, 8.024, 4.398], [-6.022, 4.136, 5.692], [2.033, 3.935, 5.732], [2.002, 8.011, 5.694], [-2.02, 3.979, 5.687], [-2.02, 8.077, 5.666], [-1.974, 6.031, 7.128], [-2.119, 10.168, 7.159], [2.09, 5.973, 7.214], [-2.038, 1.979, 7.274], [-6.016, 6.023, 7.471], [-0.116, 9.773, 8.83], [0.114, 5.798, 8.861], [-0.114, 2.172, 8.918], [-3.883, 5.597, 9.056], [-4.058, 10.415, 9.026], [-2.226, 8.617, 9.519], [-4.586, 3.672, 9.66], [2.773, 8.383, 9.675], [-1.874, 6.299, 9.651], [0.206, 7.85, 9.883], [1.941, 5.912, 10.15], [-5.57, 5.901, 10.49], [-3.817, 9.374, 11.034], [-0.462, 4.596, 10.966], [-0.066, 2.24, 11.044], [-2.509, 2.143, 11.099], [-2.918, 4.555, 11.172], [-0.959, 9.788, 11.143], [-5.765, 7.994, 11.137], [-3.566, 11.862, 11.166], [-3.453, 6.951, 11.295], [1.879, 7.588, 11.596], [-0.899, 7.338, 11.688], [-5.183, 4.072, 11.711], [0.67, 6.145, 12.779], [-1.812, 5.829, 12.91], [-6.692, 5.288, 12.894], [0.956, 3.708, 12.846], [0.418, 8.657, 12.877], [-1.443, 3.407, 12.912], [-1.106, 0.972, 12.917], [-2.218, 8.421, 12.922], [-2.413, 10.779, 12.933], [3.179, 6.499, 12.964], [-4.628, 8.073, 13.012], [-3.844, 3.072, 13.02], [-4.264, 5.574, 13.048], [-0.38, 4.799, 14.661], [-0.715, 7.259, 14.651], [-5.67, 6.664, 14.7], [2.031, 5.122, 14.678], [1.763, 7.576, 14.673], [-2.525, 2.009, 14.698], [-2.827, 4.49, 14.704], [-3.182, 6.975, 14.699], [-3.494, 9.445, 14.716], [-3.771, 11.904, 14.677], [-0.075, 2.34, 14.654], [-1.005, 9.722, 14.681], [-5.346, 4.168, 14.715], [0.68, 6.201, 16.372], [0.39, 8.657, 16.364], [-4.575, 8.05, 16.385], [3.14, 6.512, 16.385], [-1.147, 0.934, 16.387], [-1.456, 3.405, 16.386], [-1.767, 5.889, 16.386], [-2.084, 8.35, 16.377], [-2.414, 10.814, 16.399], [-6.733, 5.256, 16.379], [0.98, 3.727, 16.385], [-3.941, 3.085, 16.386], [-4.264, 5.575, 16.375], [1.764, 7.583, 18.121], [-2.541, 2.011, 18.094], [-3.492, 9.433, 18.106], [-3.792, 11.895, 18.136], [-0.067, 2.322, 18.109], [-0.38, 4.815, 18.09], [-0.685, 7.302, 18.089], [-1.017, 9.725, 18.093], [-5.348, 4.172, 18.092], [-5.671, 6.648, 18.092], [2.068, 5.113, 18.095], [-2.869, 4.491, 18.046], [-3.177, 6.969, 18.073], [-1.161, 0.973, 19.832], [-1.458, 3.414, 19.79], [-2.386, 10.782, 19.834], [-6.724, 5.227, 19.852], [0.984, 3.762, 19.814], [0.68, 6.216, 19.82], [0.385, 8.711, 19.835], [-3.97, 3.095, 19.798], [-4.268, 5.576, 19.772], [-4.573, 8.003, 19.786], [3.136, 6.469, 19.82], [-1.764, 5.914, 19.768], [-2.1, 8.316, 19.8]]}}, {"contact_face": "(111)", "contact_strains_percent": [3.2, -0.7], "area_angstrom2": 80.5, "formula": "Al20In20Ni101P45", "electron_barrier_eV": 1.01, "hole_barrier_eV": 1.22, "interface_energy_J_per_m2": -0.1, "rough_electron_barriers_at_the_semiconductors_upper_and_lower_faces_from_the_field_in_its_middle_eV": [0.7, 1.33], "depth_of_the_deepest_atom_whose_bonding_differs_from_the_bulks_angstrom": 4.1, "k_mesh": [4, 4, 1], "largest_force_eV_per_angstrom": 0.065, "relaxation_settled": true, "thickest_mixed_layer_angstrom": 2.5, "contact_atoms": 101, "contact_atoms_over_3.6_angstrom_from_the_semiconductors": 45, "structure_from_the_learned_potential": {"lattice_angstrom": [[4.012, 8.024, 0.0], [-8.024, 4.012, 0.0], [-0.323, -0.392, 36.231]], "species": ["Ni", "Ni", "Ni", "Ni", "Ni", "Ni", "Ni", "Ni", "Ni", "Ni", "Ni", "Ni", "Ni", "Ni", "Ni", "P", "P", "P", "P", "P", "Ni", "Ni", "Ni", "Ni", "Ni", "Ni", "Ni", "Ni", "Ni", "Ni", "Ni", "Ni", "In", "In", "In", "In", "In", "P", "P", "P", "P", "P", "Al", "Al", "Al", "Al", "Al", "P", "P", "P", "P", "P", "In", "In", "In", "In", "In", "P", "P", "P", "P", "P", "Al", "Al", "Al", "Al", "Al", "P", "P", "P", "P", "P", "In", "In", "In", "In", "In", "P", "P", "P", "P", "P", "Al", "Al", "Al", "Al", "Al", "P", "P", "P", "P", "P", "In", "In", "In", "In", "In", "P", "P", "P", "P", "P", "Al", "Al", "Ni", "Ni", "Al", "Al", "Ni", "Al", "Ni", "Ni", "Ni", "Ni", "Ni", "Ni", "Ni", "Ni", "Ni", "Ni", "Ni", "P", "P", "P", "P", "P", "Ni", "Ni", "Ni", "Ni", "Ni", "Ni", "Ni", "Ni", "Ni", "Ni", "Ni", "Ni", "Ni", "Ni", "Ni", "Ni", "Ni", "Ni", "Ni", "Ni", "Ni", "Ni", "Ni", "Ni", "Ni", "Ni", "Ni", "Ni", "Ni", "Ni", "Ni", "Ni", "Ni", "Ni", "Ni", "Ni", "Ni", "Ni", "Ni", "Ni", "Ni", "Ni", "Ni", "Ni", "Ni", "Ni", "Ni", "Ni", "Ni", "Ni", "Ni", "Ni", "Ni", "Ni", "Ni", "Ni", "Ni", "Ni", "Ni", "Ni"], "cartesian_positions_angstrom": [[-0.062, 7.387, -14.205], [-4.772, 5.799, -14.202], [-2.907, 4.181, -14.198], [-7.255, 4.908, -14.171], [-3.81, 10.548, -14.167], [-4.343, 8.143, -14.158], [-0.598, 5.019, -14.161], [2.393, 8.179, -14.13], [1.807, 5.745, -14.113], [-3.454, 1.775, -14.103], [1.348, 3.308, -14.111], [-5.293, 3.412, -14.093], [-2.391, 6.626, -14.077], [-1.897, 9.069, -14.059], [-1.048, 2.607, -14.054], [-4.155, 4.545, -12.478], [0.088, 3.938, -12.447], [0.302, 8.369, -12.365], [-3.756, 9.096, -12.359], [0.018, 0.602, -12.151], [-6.036, 5.595, -12.144], [2.823, 6.8, -12.093], [0.346, 6.178, -12.08], [-2.62, 10.951, -12.068], [-1.946, 1.442, -12.052], [-3.807, 6.819, -12.048], [-2.007, 4.006, -11.887], [-5.854, 8.286, -11.866], [-4.249, 2.467, -11.79], [-1.782, 8.278, -11.764], [-0.03, 2.46, -10.857], [-3.919, 4.789, -10.344], [-1.77, 6.244, -10.228], [1.969, 5.912, -9.848], [-5.741, 6.656, -9.803], [-1.925, 9.998, -9.782], [-2.351, 2.592, -9.75], [-0.008, 2.09, -8.469], [-3.835, 5.93, -8.318], [-0.036, 6.022, -8.295], [-4.007, 10.034, -8.298], [-0.057, 10.005, -8.061], [-0.005, 0.067, -7.102], [-0.007, 4.0, -7.038], [-3.979, 8.009, -7.026], [0.027, 7.95, -6.924], [-4.048, 4.028, -6.888], [-6.082, 4.037, -5.688], [2.017, 3.999, -5.728], [2.056, 8.024, -5.698], [-1.988, 4.013, -5.678], [-2.006, 8.012, -5.678], [-2.006, 10.03, -4.14], [-6.018, 6.018, -4.14], [2.006, 6.018, -4.14], [-2.006, 2.006, -4.14], [-2.006, 6.018, -4.14], [0.0, 10.03, -2.588], [-4.012, 6.018, -2.588], [-4.012, 10.03, -2.588], [0.0, 2.006, -2.588], [0.0, 6.018, -2.588], [-4.012, 4.012, -1.294], [-4.012, 8.024, -1.294], [0.0, 0.0, -1.294], [0.0, 4.012, -1.294], [0.0, 8.024, -1.294], [-6.018, 4.012, 0.0], [2.006, 4.012, 0.0], [2.006, 8.024, 0.0], [-2.006, 4.012, 0.0], [-2.006, 8.024, 0.0], [-2.006, 10.03, 1.552], [-6.018, 6.018, 1.552], [2.006, 6.018, 1.552], [-2.006, 2.006, 1.552], [-2.006, 6.018, 1.552], [0.0, 10.03, 3.104], [-4.012, 6.018, 3.104], [-4.012, 10.03, 3.104], [0.0, 2.006, 3.104], [0.0, 6.018, 3.104], [-4.012, 4.012, 4.398], [-4.012, 8.024, 4.398], [0.0, 0.0, 4.398], [0.0, 4.012, 4.398], [0.0, 8.024, 4.398], [-6.03, 4.013, 5.729], [2.008, 3.964, 5.664], [2.021, 8.108, 5.688], [-2.011, 3.989, 5.706], [-2.006, 8.024, 5.719], [2.062, 6.04, 7.081], [-2.073, 5.997, 7.239], [-1.958, 10.031, 7.279], [-6.112, 6.027, 7.284], [-1.973, 2.044, 7.333], [0.078, 5.92, 8.615], [-4.087, 5.972, 8.774], [-4.064, 9.895, 8.836], [0.036, 9.839, 8.996], [-0.013, 1.882, 9.019], [-4.304, 3.979, 10.055], [0.356, 4.082, 10.07], [-2.125, 9.982, 10.112], [-2.035, 2.515, 10.127], [0.165, 7.691, 10.164], [-4.164, 7.919, 10.18], [2.187, 5.978, 10.349], [-3.918, 11.627, 10.522], [0.101, 1.813, 11.293], [0.036, 9.738, 11.445], [-1.844, 7.8, 11.631], [2.021, 8.199, 11.722], [-5.842, 3.836, 11.844], [1.83, 4.04, 11.966], [0.171, 6.259, 12.052], [-3.841, 9.231, 12.125], [-3.264, 4.011, 12.12], [-0.748, 4.036, 12.11], [-4.108, 6.569, 12.13], [-2.07, 5.774, 12.267], [-1.912, 2.252, 12.374], [-6.158, 5.866, 12.512], [-1.774, 9.773, 12.531], [2.304, 6.254, 12.543], [-0.03, 2.09, 13.853], [3.404, 7.682, 13.996], [-4.387, 2.857, 14.019], [-0.828, 8.463, 14.06], [-3.186, 7.71, 14.137], [0.538, 4.502, 14.146], [1.524, 9.253, 14.131], [-3.734, 5.275, 14.183], [-1.307, 6.081, 14.204], [-6.174, 4.515, 14.213], [1.049, 6.905, 14.24], [-1.933, 3.651, 14.21], [-5.573, 6.937, 14.242], [-5.09, 9.249, 14.282], [-2.784, 10.174, 14.299], [0.143, 9.526, 16.105], [-0.38, 7.136, 16.183], [-0.894, 4.698, 16.151], [-1.431, 2.281, 16.112], [-5.708, 3.126, 16.179], [-2.24, 8.729, 16.163], [-2.765, 6.32, 16.154], [-3.335, 3.885, 16.132], [-7.628, 4.704, 16.083], [-4.158, 10.353, 16.215], [-4.605, 7.92, 16.212], [-5.167, 5.526, 16.186], [2.032, 7.925, 16.156], [1.478, 5.492, 16.187], [0.94, 3.076, 16.094], [-1.251, 9.758, 18.138], [-1.799, 7.355, 18.141], [-2.318, 4.918, 18.105], [-2.856, 2.514, 18.107], [-3.124, 11.366, 18.132], [-3.654, 8.967, 18.17], [-4.172, 6.546, 18.152], [-4.712, 4.141, 18.135], [-0.988, 0.92, 18.114], [2.46, 6.533, 18.153], [1.943, 4.113, 18.116], [-6.618, 5.721, 18.102], [0.617, 8.155, 18.139], [0.069, 5.736, 18.144], [-0.442, 3.314, 18.1], [-2.659, 10.0, 20.139], [-3.194, 7.591, 20.149], [-3.701, 5.178, 20.094], [-4.258, 2.755, 20.099], [3.471, 7.554, 20.087], [-5.113, 9.153, 20.107], [-5.626, 6.75, 20.069], [-6.13, 4.356, 20.098], [-2.39, 1.151, 20.129], [1.067, 6.755, 20.122], [0.532, 4.34, 20.105], [0.006, 1.933, 20.109], [-0.804, 8.392, 20.111], [-1.358, 5.964, 20.084], [-1.84, 3.538, 20.075]]}, "structure_relaxed_in_r2scan": {"lattice_angstrom": [[4.012, 8.024, 0.0], [-8.024, 4.012, 0.0], [-0.32, -0.366, 36.299]], "species": ["Ni", "Ni", "Ni", "Ni", "Ni", "Ni", "Ni", "Ni", "Ni", "Ni", "Ni", "Ni", "Ni", "Ni", "Ni", "P", "P", "P", "P", "P", "Ni", "Ni", "Ni", "Ni", "Ni", "Ni", "Ni", "Ni", "Ni", "Ni", "Ni", "Ni", "In", "In", "In", "In", "In", "P", "P", "P", "P", "P", "Al", "Al", "Al", "Al", "Al", "P", "P", "P", "P", "P", "In", "In", "In", "In", "In", "P", "P", "P", "P", "P", "Al", "Al", "Al", "Al", "Al", "P", "P", "P", "P", "P", "In", "In", "In", "In", "In", "P", "P", "P", "P", "P", "Al", "Al", "Al", "Al", "Al", "P", "P", "P", "P", "P", "In", "In", "In", "In", "In", "P", "P", "P", "P", "P", "Al", "Al", "Ni", "Ni", "Al", "Al", "Ni", "Al", "Ni", "Ni", "Ni", "Ni", "Ni", "Ni", "Ni", "Ni", "Ni", "Ni", "Ni", "P", "P", "P", "P", "P", "Ni", "Ni", "Ni", "Ni", "Ni", "Ni", "Ni", "Ni", "Ni", "Ni", "Ni", "Ni", "Ni", "Ni", "Ni", "Ni", "Ni", "Ni", "Ni", "Ni", "Ni", "Ni", "Ni", "Ni", "Ni", "Ni", "Ni", "Ni", "Ni", "Ni", "Ni", "Ni", "Ni", "Ni", "Ni", "Ni", "Ni", "Ni", "Ni", "Ni", "Ni", "Ni", "Ni", "Ni", "Ni", "Ni", "Ni", "Ni", "Ni", "Ni", "Ni", "Ni", "Ni", "Ni", "Ni", "Ni", "Ni", "Ni", "Ni", "Ni"], "cartesian_positions_angstrom": [[-0.078, 7.389, -14.206], [-4.79, 5.817, -14.206], [-2.93, 4.194, -14.211], [-7.266, 4.919, -14.165], [-3.814, 10.565, -14.184], [-4.349, 8.158, -14.17], [-0.603, 5.014, -14.176], [2.385, 8.19, -14.166], [1.812, 5.765, -14.131], [-3.466, 1.772, -14.111], [1.33, 3.322, -14.127], [-5.306, 3.41, -14.119], [-2.402, 6.624, -14.107], [-1.908, 9.066, -14.091], [-1.081, 2.612, -14.084], [-4.159, 4.526, -12.464], [0.087, 3.947, -12.42], [0.33, 8.342, -12.316], [-3.759, 9.088, -12.329], [0.04, 0.611, -12.102], [-6.022, 5.584, -12.124], [2.817, 6.824, -12.084], [0.354, 6.161, -12.095], [-2.617, 10.947, -12.076], [-1.93, 1.432, -12.041], [-3.792, 6.821, -12.064], [-2.004, 3.974, -11.898], [-5.85, 8.287, -11.874], [-4.235, 2.442, -11.79], [-1.769, 8.283, -11.77], [-0.03, 2.474, -10.822], [-3.878, 4.838, -10.35], [-1.739, 6.236, -10.222], [1.971, 5.877, -9.839], [-5.752, 6.646, -9.778], [-1.924, 9.956, -9.78], [-2.349, 2.621, -9.731], [-0.013, 2.089, -8.446], [-3.833, 5.935, -8.305], [-0.033, 6.022, -8.288], [-4.002, 10.035, -8.304], [-0.059, 10.008, -8.054], [-0.006, 0.062, -7.1], [-0.009, 4.0, -7.024], [-3.978, 8.011, -7.027], [0.034, 7.949, -6.917], [-4.059, 4.033, -6.885], [-6.087, 4.032, -5.68], [2.019, 4.003, -5.721], [2.058, 8.024, -5.691], [-1.998, 4.013, -5.675], [-2.004, 8.015, -5.678], [-2.006, 10.03, -4.14], [-6.018, 6.018, -4.14], [2.006, 6.018, -4.14], [-2.006, 2.006, -4.14], [-2.006, 6.018, -4.14], [0.0, 10.03, -2.588], [-4.012, 6.018, -2.588], [-4.012, 10.03, -2.588], [0.0, 2.006, -2.588], [0.0, 6.018, -2.588], [-4.012, 4.012, -1.294], [-4.012, 8.024, -1.294], [0.0, 0.0, -1.294], [0.0, 4.012, -1.294], [0.0, 8.024, -1.294], [-6.018, 4.012, 0.0], [2.006, 4.012, 0.0], [2.006, 8.024, 0.0], [-2.006, 4.012, 0.0], [-2.006, 8.024, 0.0], [-2.006, 10.03, 1.552], [-6.018, 6.018, 1.552], [2.006, 6.018, 1.552], [-2.006, 2.006, 1.552], [-2.006, 6.018, 1.552], [0.0, 10.03, 3.104], [-4.012, 6.018, 3.104], [-4.012, 10.03, 3.104], [0.0, 2.006, 3.104], [0.0, 6.018, 3.104], [-4.012, 4.012, 4.398], [-4.012, 8.024, 4.398], [0.0, 0.0, 4.398], [0.0, 4.012, 4.398], [0.0, 8.024, 4.398], [-6.032, 4.007, 5.73], [2.004, 3.967, 5.656], [2.022, 8.102, 5.678], [-2.01, 3.999, 5.698], [-2.006, 8.027, 5.718], [2.057, 6.035, 7.07], [-2.072, 5.999, 7.24], [-1.968, 10.026, 7.281], [-6.108, 6.028, 7.274], [-1.965, 2.041, 7.304], [0.076, 5.924, 8.61], [-4.092, 5.955, 8.767], [-4.091, 9.866, 8.845], [0.061, 9.83, 8.959], [-0.014, 1.904, 9.01], [-4.336, 3.964, 10.037], [0.366, 4.078, 10.057], [-2.136, 10.007, 10.029], [-2.035, 2.514, 10.07], [0.157, 7.707, 10.141], [-4.162, 7.886, 10.18], [2.188, 5.971, 10.349], [-3.95, 11.655, 10.465], [0.08, 1.798, 11.307], [0.026, 9.78, 11.394], [-1.805, 7.81, 11.62], [1.993, 8.19, 11.72], [-5.888, 3.819, 11.81], [1.832, 4.025, 11.968], [0.18, 6.238, 12.034], [-3.834, 9.173, 12.15], [-3.287, 4.039, 12.114], [-0.743, 4.023, 12.108], [-4.089, 6.574, 12.161], [-2.039, 5.768, 12.153], [-1.939, 2.26, 12.338], [-6.144, 5.853, 12.469], [-1.774, 9.778, 12.497], [2.324, 6.248, 12.524], [-0.016, 2.092, 13.876], [3.405, 7.676, 14.038], [-4.357, 2.865, 14.054], [-0.834, 8.47, 14.077], [-3.2, 7.699, 14.175], [0.53, 4.51, 14.155], [1.551, 9.265, 14.143], [-3.741, 5.268, 14.214], [-1.329, 6.08, 14.165], [-6.173, 4.513, 14.21], [1.047, 6.912, 14.235], [-1.93, 3.654, 14.216], [-5.575, 6.925, 14.242], [-5.088, 9.249, 14.294], [-2.761, 10.174, 14.291], [0.148, 9.512, 16.131], [-0.382, 7.12, 16.182], [-0.894, 4.698, 16.164], [-1.432, 2.282, 16.126], [-5.71, 3.12, 16.191], [-2.225, 8.73, 16.177], [-2.755, 6.313, 16.17], [-3.331, 3.885, 16.157], [-7.613, 4.706, 16.107], [-4.146, 10.34, 16.223], [-4.616, 7.915, 16.229], [-5.17, 5.522, 16.196], [2.032, 7.919, 16.173], [1.493, 5.504, 16.203], [0.95, 3.085, 16.107], [-1.252, 9.762, 18.17], [-1.789, 7.361, 18.169], [-2.313, 4.924, 18.139], [-2.853, 2.521, 18.142], [-3.124, 11.375, 18.161], [-3.65, 8.969, 18.181], [-4.167, 6.549, 18.171], [-4.716, 4.142, 18.153], [-0.987, 0.926, 18.142], [2.469, 6.543, 18.189], [1.947, 4.121, 18.146], [-6.613, 5.732, 18.141], [0.618, 8.162, 18.163], [0.079, 5.738, 18.165], [-0.44, 3.316, 18.121], [-2.666, 10.017, 20.168], [-3.197, 7.605, 20.178], [-3.716, 5.19, 20.124], [-4.261, 2.773, 20.139], [3.47, 7.58, 20.134], [-5.101, 9.174, 20.148], [-5.621, 6.772, 20.113], [-6.134, 4.379, 20.146], [-2.39, 1.171, 20.163], [1.058, 6.774, 20.159], [0.525, 4.357, 20.14], [0.009, 1.956, 20.154], [-0.804, 8.41, 20.161], [-1.354, 5.982, 20.123], [-1.844, 3.559, 20.124]]}}, {"contact_face": "(100)", "contact_strains_percent": [3.2, 3.2], "area_angstrom2": 64.4, "formula": "Al15In16Ni78P37", "electron_barrier_eV": 1.02, "hole_barrier_eV": 1.22, "interface_energy_J_per_m2": -0.08, "rough_electron_barriers_at_the_semiconductors_upper_and_lower_faces_from_the_field_in_its_middle_eV": [0.65, 1.38], "depth_of_the_deepest_atom_whose_bonding_differs_from_the_bulks_angstrom": 4.1, "k_mesh": [4, 4, 1], "largest_force_eV_per_angstrom": 0.059, "relaxation_settled": true, "thickest_mixed_layer_angstrom": 3.9, "contact_atoms": 78, "contact_atoms_over_3.6_angstrom_from_the_semiconductors": 24, "structure_from_the_learned_potential": {"lattice_angstrom": [[8.024, 0.0, 0.0], [0.0, 8.024, 0.0], [-0.761, -2.857, 35.495]], "species": ["Ni", "Ni", "Ni", "Ni", "Ni", "Ni", "Ni", "Ni", "Ni", "Ni", "Ni", "Ni", "Ni", "Ni", "Ni", "Ni", "Ni", "Ni", "Ni", "Ni", "P", "P", "Ni", "P", "Ni", "Ni", "P", "Ni", "Ni", "Ni", "Ni", "Ni", "Ni", "Ni", "P", "In", "In", "In", "In", "P", "P", "P", "P", "Al", "Al", "Al", "Al", "P", "P", "P", "P", "In", "In", "In", "In", "P", "P", "P", "P", "Al", "Al", "Al", "Al", "P", "P", "P", "P", "In", "In", "In", "In", "P", "P", "P", "P", "Al", "Al", "Al", "Al", "P", "P", "P", "P", "In", "In", "In", "In", "P", "P", "P", "P", "Ni", "Al", "Ni", "Ni", "Ni", "Ni", "Ni", "P", "Al", "Al", "Ni", "Ni", "Ni", "P", "Ni", "Ni", "Ni", "Ni", "Ni", "Ni", "Ni", "Ni", "Ni", "P", "P", "Ni", "Ni", "Ni", "Ni", "Ni", "Ni", "Ni", "Ni", "Ni", "Ni", "Ni", "Ni", "Ni", "Ni", "Ni", "Ni", "Ni", "Ni", "Ni", "Ni", "Ni", "Ni", "Ni", "Ni", "Ni", "Ni", "Ni", "Ni", "Ni", "Ni"], "cartesian_positions_angstrom": [[3.088, 3.906, -15.959], [5.496, 4.725, -15.971], [4.711, 7.132, -15.939], [6.298, 2.324, -15.933], [7.9, 5.587, -15.915], [0.715, 3.137, -15.891], [7.125, 7.928, -15.889], [2.25, 6.365, -15.859], [3.905, 1.532, -15.82], [1.532, 0.737, -15.752], [3.876, 5.427, -14.383], [7.074, 3.994, -14.328], [5.554, 0.668, -14.282], [1.411, 4.741, -14.247], [6.226, 6.277, -14.237], [7.802, 1.65, -14.153], [4.829, 3.132, -14.146], [0.561, 7.098, -14.066], [3.354, 7.746, -14.033], [2.489, 2.651, -14.017], [1.641, 0.824, -13.54], [3.694, 4.315, -12.591], [2.274, 6.045, -12.454], [7.801, 3.337, -12.46], [7.826, 5.464, -12.4], [6.2, 1.922, -12.318], [4.679, 0.402, -12.282], [6.752, 7.619, -12.225], [4.689, 6.317, -12.232], [5.78, 4.19, -11.896], [1.765, 3.722, -11.768], [3.884, 2.366, -11.731], [0.523, 1.419, -11.724], [2.641, 0.272, -11.61], [0.708, 7.25, -11.532], [6.073, 5.889, -10.032], [5.97, 2.49, -9.852], [2.055, 5.456, -9.815], [2.081, 2.161, -9.75], [4.072, 6.004, -8.33], [8.007, 5.992, -8.333], [7.99, 2.032, -8.298], [4.069, 2.034, -8.193], [8.008, 8.01, -7.041], [4.017, 7.994, -7.001], [8.016, 4.026, -6.978], [4.039, 4.055, -6.945], [6.022, -0.013, -5.701], [6.034, 4.016, -5.662], [1.994, -0.001, -5.72], [2.009, 4.021, -5.691], [6.018, 6.018, -4.14], [6.018, 2.006, -4.14], [2.006, 6.018, -4.14], [2.006, 2.006, -4.14], [0.0, 6.018, -2.588], [0.0, 2.006, -2.588], [4.012, 6.018, -2.588], [4.012, 2.006, -2.588], [0.0, 0.0, -1.294], [8.024, 4.012, -1.294], [4.012, 8.024, -1.294], [4.012, 4.012, -1.294], [6.018, 0.0, 0.0], [6.018, 4.012, 0.0], [2.006, 0.0, 0.0], [2.006, 4.012, 0.0], [6.018, 6.018, 1.552], [6.018, 2.006, 1.552], [2.006, 6.018, 1.552], [2.006, 2.006, 1.552], [0.0, 6.018, 3.104], [0.0, 2.006, 3.104], [4.012, 6.018, 3.104], [4.012, 2.006, 3.104], [0.0, 0.0, 4.398], [8.024, 4.012, 4.398], [4.012, 8.024, 4.398], [4.012, 4.012, 4.398], [6.011, -0.08, 5.648], [5.999, 4.094, 5.681], [2.015, -0.045, 5.728], [2.023, 4.007, 5.751], [6.081, 1.976, 7.023], [2.192, 1.96, 7.266], [1.963, 5.999, 7.363], [5.832, 6.05, 7.373], [7.87, 6.233, 8.874], [0.193, 2.002, 8.958], [4.172, 1.329, 9.079], [3.908, 6.018, 9.158], [6.141, 2.331, 9.436], [4.25, 3.718, 9.76], [7.836, 4.223, 9.83], [2.271, 2.055, 9.97], [0.058, 0.058, 10.094], [1.733, 5.961, 10.221], [3.671, 7.784, 10.626], [1.599, 3.953, 11.037], [6.856, 6.191, 11.179], [5.943, 0.835, 11.195], [0.114, 2.24, 11.276], [4.512, 5.496, 11.342], [5.935, 3.379, 11.579], [1.605, 7.608, 11.641], [3.426, 3.164, 11.895], [0.74, 5.849, 12.751], [7.866, 0.206, 12.755], [2.381, 1.134, 12.833], [5.488, 7.374, 12.902], [3.136, 6.724, 12.96], [1.334, 3.46, 13.066], [4.798, 1.679, 13.061], [6.318, 5.11, 13.149], [7.198, 2.634, 13.308], [4.069, 4.557, 13.351], [3.149, 2.723, 14.566], [2.315, 5.096, 14.605], [1.511, 7.489, 14.597], [5.529, 3.421, 14.65], [6.403, 1.012, 14.64], [7.193, 6.718, 14.64], [0.74, 1.793, 14.651], [3.914, 0.271, 14.687], [7.914, 4.303, 14.688], [4.742, 5.977, 14.79], [7.162, 2.658, 16.332], [4.726, 1.862, 16.315], [2.328, 1.079, 16.307], [7.98, 0.244, 16.343], [6.364, 5.107, 16.333], [3.918, 4.28, 16.336], [1.535, 3.488, 16.281], [5.582, 7.524, 16.356], [3.083, 6.704, 16.328], [0.737, 5.903, 16.302], [5.551, 3.488, 17.922], [3.102, 2.695, 17.945], [0.733, 1.892, 17.958], [6.372, 1.081, 17.965], [4.727, 5.894, 17.952], [2.312, 5.095, 17.987], [7.976, 4.307, 17.951], [3.927, 0.252, 17.943], [1.532, 7.463, 17.994], [7.177, 6.675, 17.998]]}, "structure_relaxed_in_r2scan": {"lattice_angstrom": [[8.024, 0.0, 0.0], [0.0, 8.024, 0.0], [-0.767, -2.87, 35.615]], "species": ["Ni", "Ni", "Ni", "Ni", "Ni", "Ni", "Ni", "Ni", "Ni", "Ni", "Ni", "Ni", "Ni", "Ni", "Ni", "Ni", "Ni", "Ni", "Ni", "Ni", "P", "P", "Ni", "P", "Ni", "Ni", "P", "Ni", "Ni", "Ni", "Ni", "Ni", "Ni", "Ni", "P", "In", "In", "In", "In", "P", "P", "P", "P", "Al", "Al", "Al", "Al", "P", "P", "P", "P", "In", "In", "In", "In", "P", "P", "P", "P", "Al", "Al", "Al", "Al", "P", "P", "P", "P", "In", "In", "In", "In", "P", "P", "P", "P", "Al", "Al", "Al", "Al", "P", "P", "P", "P", "In", "In", "In", "In", "P", "P", "P", "P", "Ni", "Al", "Ni", "Ni", "Ni", "Ni", "Ni", "P", "Al", "Al", "Ni", "Ni", "Ni", "P", "Ni", "Ni", "Ni", "Ni", "Ni", "Ni", "Ni", "Ni", "Ni", "P", "P", "Ni", "Ni", "Ni", "Ni", "Ni", "Ni", "Ni", "Ni", "Ni", "Ni", "Ni", "Ni", "Ni", "Ni", "Ni", "Ni", "Ni", "Ni", "Ni", "Ni", "Ni", "Ni", "Ni", "Ni", "Ni", "Ni", "Ni", "Ni", "Ni", "Ni"], "cartesian_positions_angstrom": [[3.093, 3.911, -15.985], [5.497, 4.728, -15.994], [4.724, 7.153, -15.96], [6.317, 2.338, -15.956], [7.901, 5.592, -15.952], [0.713, 3.152, -15.92], [7.122, 7.939, -15.932], [2.258, 6.357, -15.911], [3.933, 1.544, -15.86], [1.538, 0.757, -15.803], [3.9, 5.457, -14.395], [7.08, 4.009, -14.324], [5.568, 0.677, -14.285], [1.427, 4.757, -14.27], [6.232, 6.281, -14.245], [7.817, 1.657, -14.144], [4.826, 3.144, -14.164], [0.555, 7.104, -14.121], [3.338, 7.788, -14.047], [2.485, 2.617, -14.057], [1.617, 0.816, -13.458], [3.659, 4.357, -12.587], [2.258, 6.085, -12.492], [7.789, 3.35, -12.427], [7.845, 5.48, -12.397], [6.207, 1.915, -12.309], [4.682, 0.408, -12.277], [6.774, 7.621, -12.217], [4.694, 6.326, -12.224], [5.762, 4.18, -11.919], [1.762, 3.703, -11.785], [3.905, 2.388, -11.778], [0.48, 1.406, -11.676], [2.65, 0.279, -11.577], [0.726, 7.243, -11.407], [6.066, 5.895, -10.038], [5.962, 2.453, -9.843], [2.014, 5.416, -9.817], [2.101, 2.187, -9.741], [4.047, 6.006, -8.357], [7.985, 5.968, -8.32], [7.994, 2.019, -8.306], [4.069, 2.021, -8.177], [8.001, 8.002, -7.041], [4.007, 7.979, -6.996], [8.004, 4.007, -6.972], [4.032, 4.061, -6.953], [6.016, -0.014, -5.693], [6.022, 4.014, -5.653], [1.985, -0.002, -5.71], [2.002, 4.02, -5.685], [6.018, 6.018, -4.14], [6.018, 2.006, -4.14], [2.006, 6.018, -4.14], [2.006, 2.006, -4.14], [0.0, 6.018, -2.588], [0.0, 2.006, -2.588], [4.012, 6.018, -2.588], [4.012, 2.006, -2.588], [0.0, 0.0, -1.294], [8.024, 4.012, -1.294], [4.012, 8.024, -1.294], [4.012, 4.012, -1.294], [6.018, 0.0, 0.0], [6.018, 4.012, 0.0], [2.006, 0.0, 0.0], [2.006, 4.012, 0.0], [6.018, 6.018, 1.552], [6.018, 2.006, 1.552], [2.006, 6.018, 1.552], [2.006, 2.006, 1.552], [0.0, 6.018, 3.104], [0.0, 2.006, 3.104], [4.012, 6.018, 3.104], [4.012, 2.006, 3.104], [0.0, 0.0, 4.398], [8.024, 4.012, 4.398], [4.012, 8.024, 4.398], [4.012, 4.012, 4.398], [6.012, -0.092, 5.653], [5.998, 4.089, 5.693], [2.014, -0.021, 5.743], [2.024, 4.028, 5.749], [6.04, 1.964, 7.022], [2.197, 1.996, 7.27], [1.967, 6.017, 7.36], [5.817, 6.039, 7.363], [7.844, 6.229, 8.868], [0.186, 2.027, 8.955], [4.178, 1.342, 9.1], [3.935, 6.025, 9.164], [6.136, 2.345, 9.42], [4.245, 3.729, 9.741], [7.83, 4.215, 9.787], [2.259, 2.098, 9.906], [0.073, 0.058, 10.061], [1.762, 5.964, 10.122], [3.687, 7.796, 10.646], [1.581, 3.989, 11.016], [6.885, 6.196, 11.15], [5.977, 0.821, 11.15], [0.121, 2.253, 11.25], [4.546, 5.504, 11.347], [5.945, 3.385, 11.57], [1.608, 7.585, 11.596], [3.406, 3.165, 11.871], [0.748, 5.855, 12.761], [7.882, 0.21, 12.745], [2.378, 1.116, 12.825], [5.485, 7.373, 12.884], [3.123, 6.705, 12.967], [1.316, 3.446, 13.045], [4.789, 1.66, 13.023], [6.342, 5.121, 13.127], [7.192, 2.614, 13.268], [4.081, 4.556, 13.314], [3.135, 2.697, 14.576], [2.315, 5.079, 14.617], [1.511, 7.48, 14.622], [5.525, 3.421, 14.623], [6.4, 1.009, 14.643], [7.19, 6.714, 14.644], [0.743, 1.79, 14.654], [3.931, 0.272, 14.672], [7.918, 4.311, 14.699], [4.742, 5.972, 14.78], [7.165, 2.662, 16.359], [4.724, 1.866, 16.336], [2.334, 1.058, 16.328], [7.98, 0.25, 16.36], [6.35, 5.097, 16.349], [3.918, 4.277, 16.36], [1.539, 3.476, 16.31], [5.586, 7.524, 16.374], [3.096, 6.692, 16.341], [0.738, 5.901, 16.336], [5.544, 3.478, 17.98], [3.11, 2.689, 18.004], [0.739, 1.882, 18.016], [6.369, 1.08, 18.018], [4.734, 5.895, 18.006], [2.316, 5.082, 18.042], [7.97, 4.304, 17.999], [3.928, 0.246, 17.999], [1.538, 7.463, 18.047], [7.173, 6.672, 18.043]]}}, {"contact_face": "(100)", "contact_strains_percent": [1.2, 1.2], "area_angstrom2": 80.5, "formula": "Al20In21Ni95P47", "electron_barrier_eV": 1.24, "hole_barrier_eV": 1.0, "interface_energy_J_per_m2": 0.05, "k_mesh": [4, 4, 1], "largest_force_eV_per_angstrom": 0.077, "relaxation_settled": true, "thickest_mixed_layer_angstrom": 3.2, "contact_atoms": 95, "contact_atoms_over_3.6_angstrom_from_the_semiconductors": 37, "structure_from_the_learned_potential": {"lattice_angstrom": [[4.012, 8.024, 0.0], [-8.024, 4.012, 0.0], [2.978, 0.878, 36.332]], "species": ["P", "Ni", "Ni", "Ni", "Ni", "Ni", "Ni", "Ni", "Ni", "Ni", "Ni", "Ni", "Ni", "P", "P", "P", "Ni", "Ni", "P", "Ni", "Ni", "P", "Ni", "Ni", "Ni", "P", "Ni", "Ni", "In", "In", "In", "In", "In", "P", "P", "P", "P", "P", "Al", "Al", "Al", "Al", "Al", "P", "P", "P", "P", "P", "In", "In", "In", "In", "In", "P", "P", "P", "P", "P", "Al", "Al", "Al", "Al", "Al", "P", "P", "P", "P", "P", "In", "In", "In", "In", "In", "P", "P", "P", "P", "P", "Al", "Al", "Al", "Al", "Al", "P", "P", "P", "P", "P", "In", "In", "In", "In", "In", "P", "P", "P", "P", "P", "Al", "Al", "Al", "Al", "Al", "Ni", "In", "Ni", "P", "Ni", "Ni", "Ni", "Ni", "Ni", "Ni", "P", "Ni", "Ni", "P", "P", "Ni", "Ni", "Ni", "Ni", "Ni", "Ni", "Ni", "Ni", "Ni", "Ni", "Ni", "Ni", "P", "Ni", "Ni", "Ni", "Ni", "Ni", "Ni", "Ni", "Ni", "Ni", "Ni", "Ni", "Ni", "Ni", "Ni", "Ni", "Ni", "Ni", "Ni", "Ni", "Ni", "Ni", "Ni", "Ni", "Ni", "Ni", "Ni", "Ni", "Ni", "Ni", "Ni", "Ni", "Ni", "Ni", "Ni", "Ni", "Ni", "Ni", "Ni", "Ni", "Ni", "Ni", "Ni", "Ni", "Ni", "Ni", "Ni", "Ni", "Ni", "Ni", "Ni", "Ni", "Ni"], "cartesian_positions_angstrom": [[-2.708, 3.241, -14.357], [0.296, 7.862, -13.993], [-4.442, 11.089, -13.945], [1.414, 5.749, -13.926], [-5.29, 7.684, -13.867], [-1.782, 6.659, -13.88], [-6.184, 4.196, -13.848], [-3.129, 8.903, -13.811], [0.612, 2.44, -13.742], [-0.798, 4.442, -13.737], [-1.679, 1.265, -13.731], [-3.841, 5.04, -13.671], [-0.784, 10.117, -13.562], [-3.538, 6.968, -12.747], [0.159, 0.677, -12.543], [-4.992, 9.585, -12.513], [-5.528, 5.949, -12.175], [-2.775, 3.062, -12.168], [0.349, 8.785, -12.108], [-2.9, 10.67, -12.056], [-0.068, 6.342, -12.042], [-4.932, 3.81, -11.977], [2.258, 7.669, -11.81], [-1.745, 8.207, -11.833], [1.365, 4.272, -11.778], [-0.903, 4.331, -11.581], [-0.127, 2.314, -11.167], [-4.143, 8.215, -11.108], [-1.87, 6.399, -9.96], [-2.173, 1.484, -9.865], [-2.075, 9.797, -9.831], [1.897, 6.082, -9.808], [-5.895, 6.583, -9.784], [-0.015, 2.032, -8.44], [-3.891, 6.044, -8.326], [-0.056, 9.983, -8.272], [-4.061, 10.002, -8.246], [-0.043, 6.053, -8.182], [-7.982, 4.045, -7.059], [-3.994, 4.02, -7.039], [-0.05, 3.99, -7.025], [-4.007, 8.01, -6.95], [0.01, 8.03, -6.903], [-5.996, 4.02, -5.729], [1.971, 3.993, -5.711], [2.064, 8.04, -5.698], [-2.023, 4.002, -5.698], [-2.011, 8.028, -5.654], [-2.006, 10.03, -4.14], [-6.018, 6.018, -4.14], [2.006, 6.018, -4.14], [-2.006, 2.006, -4.14], [-2.006, 6.018, -4.14], [0.0, 10.03, -2.588], [-4.012, 6.018, -2.588], [-4.012, 10.03, -2.588], [0.0, 2.006, -2.588], [0.0, 6.018, -2.588], [-4.012, 4.012, -1.294], [-4.012, 8.024, -1.294], [0.0, 0.0, -1.294], [0.0, 4.012, -1.294], [0.0, 8.024, -1.294], [-6.018, 4.012, 0.0], [2.006, 4.012, 0.0], [2.006, 8.024, 0.0], [-2.006, 4.012, 0.0], [-2.006, 8.024, 0.0], [-2.006, 10.03, 1.552], [-6.018, 6.018, 1.552], [2.006, 6.018, 1.552], [-2.006, 2.006, 1.552], [-2.006, 6.018, 1.552], [0.0, 10.03, 3.104], [-4.012, 6.018, 3.104], [-4.012, 10.03, 3.104], [0.0, 2.006, 3.104], [0.0, 6.018, 3.104], [-4.012, 4.012, 4.398], [-4.012, 8.024, 4.398], [0.0, 0.0, 4.398], [0.0, 4.012, 4.398], [0.0, 8.024, 4.398], [-6.02, 4.063, 5.701], [2.008, 4.025, 5.722], [2.009, 8.008, 5.703], [-2.005, 3.921, 5.695], [-2.009, 8.029, 5.65], [-2.013, 5.986, 7.124], [-2.005, 10.043, 7.182], [2.008, 6.034, 7.296], [-5.992, 6.057, 7.311], [-2.023, 1.93, 7.334], [-3.925, 5.997, 8.781], [-0.084, 6.094, 8.763], [-0.079, 9.955, 8.822], [-3.957, 10.009, 8.82], [0.016, 2.028, 8.876], [-3.929, 3.961, 10.087], [-0.488, 4.176, 10.086], [-3.573, 7.975, 10.118], [-7.417, 3.902, 10.186], [-0.589, 7.993, 10.206], [-0.197, 1.92, 11.138], [2.198, 5.412, 11.588], [-2.158, 3.588, 11.705], [-2.166, 1.388, 11.819], [-0.24, 10.025, 11.806], [-5.476, 4.275, 11.871], [-2.187, 8.414, 11.975], [-1.223, 6.104, 12.056], [0.717, 7.602, 12.088], [-4.506, 7.135, 12.157], [-2.786, 10.536, 12.172], [3.219, 7.674, 12.34], [0.202, 4.109, 12.304], [-3.268, 5.246, 12.538], [-6.555, 6.156, 12.577], [-4.02, 9.182, 13.69], [-7.019, 4.276, 13.849], [-0.374, 2.364, 13.788], [-3.638, 3.41, 13.829], [0.676, 5.919, 13.869], [1.54, 9.15, 13.918], [-2.772, 6.878, 13.917], [-0.664, 7.998, 13.931], [-1.701, 10.166, 13.936], [-6.106, 7.763, 13.96], [-4.909, 5.546, 13.984], [-1.51, 4.635, 13.96], [2.738, 7.065, 14.382], [-4.422, 7.302, 15.634], [2.342, 5.376, 15.666], [0.172, 4.15, 15.614], [-1.063, 6.33, 15.639], [-2.294, 8.517, 15.635], [-3.496, 10.641, 15.641], [-0.732, 0.763, 15.627], [1.05, 7.546, 15.685], [-0.108, 9.715, 15.644], [-5.351, 3.836, 15.645], [-6.637, 6.01, 15.638], [-1.98, 2.91, 15.609], [-3.205, 5.084, 15.649], [-3.96, 8.945, 17.352], [2.803, 7.095, 17.365], [0.617, 5.845, 17.355], [-0.621, 8.032, 17.361], [-1.806, 10.184, 17.365], [-7.056, 4.316, 17.342], [-0.296, 2.466, 17.335], [-2.45, 1.24, 17.341], [-3.676, 3.39, 17.34], [-4.905, 5.559, 17.308], [-6.143, 7.69, 17.33], [-1.522, 4.619, 17.329], [-2.74, 6.787, 17.325], [-3.511, 10.638, 19.029], [-0.765, 0.766, 19.018], [1.079, 7.576, 19.025], [-0.13, 9.715, 19.074], [-5.349, 3.872, 19.054], [-6.596, 6.007, 19.015], [0.18, 4.151, 19.004], [-2.003, 2.927, 19.027], [-3.216, 5.098, 19.042], [-4.409, 7.239, 19.02], [2.346, 5.378, 18.992], [-1.078, 6.327, 19.053], [-2.284, 8.47, 19.083], [-7.087, 4.34, 20.68], [-0.302, 2.451, 20.703], [-2.455, 1.262, 20.758], [-3.653, 3.394, 20.769], [-4.9, 5.597, 20.743], [-6.079, 7.691, 20.708], [0.663, 5.864, 20.689], [-1.53, 4.588, 20.732], [-2.734, 6.781, 20.807], [-4.019, 8.937, 20.741], [2.779, 7.058, 20.67], [-0.587, 7.989, 20.805], [-1.835, 10.193, 20.721]]}, "structure_relaxed_in_r2scan": {"lattice_angstrom": [[4.012, 8.024, 0.0], [-8.024, 4.012, 0.0], [2.944, 0.898, 36.448]], "species": ["P", "Ni", "Ni", "Ni", "Ni", "Ni", "Ni", "Ni", "Ni", "Ni", "Ni", "Ni", "Ni", "P", "P", "P", "Ni", "Ni", "P", "Ni", "Ni", "P", "Ni", "Ni", "Ni", "P", "Ni", "Ni", "In", "In", "In", "In", "In", "P", "P", "P", "P", "P", "Al", "Al", "Al", "Al", "Al", "P", "P", "P", "P", "P", "In", "In", "In", "In", "In", "P", "P", "P", "P", "P", "Al", "Al", "Al", "Al", "Al", "P", "P", "P", "P", "P", "In", "In", "In", "In", "In", "P", "P", "P", "P", "P", "Al", "Al", "Al", "Al", "Al", "P", "P", "P", "P", "P", "In", "In", "In", "In", "In", "P", "P", "P", "P", "P", "Al", "Al", "Al", "Al", "Al", "Ni", "In", "Ni", "P", "Ni", "Ni", "Ni", "Ni", "Ni", "Ni", "P", "Ni", "Ni", "P", "P", "Ni", "Ni", "Ni", "Ni", "Ni", "Ni", "Ni", "Ni", "Ni", "Ni", "Ni", "Ni", "P", "Ni", "Ni", "Ni", "Ni", "Ni", "Ni", "Ni", "Ni", "Ni", "Ni", "Ni", "Ni", "Ni", "Ni", "Ni", "Ni", "Ni", "Ni", "Ni", "Ni", "Ni", "Ni", "Ni", "Ni", "Ni", "Ni", "Ni", "Ni", "Ni", "Ni", "Ni", "Ni", "Ni", "Ni", "Ni", "Ni", "Ni", "Ni", "Ni", "Ni", "Ni", "Ni", "Ni", "Ni", "Ni", "Ni", "Ni", "Ni", "Ni", "Ni", "Ni", "Ni"], "cartesian_positions_angstrom": [[-2.682, 3.224, -14.348], [0.346, 7.86, -14.008], [-4.429, 11.048, -13.973], [1.411, 5.718, -13.955], [-5.27, 7.686, -13.899], [-1.729, 6.639, -13.904], [-6.148, 4.165, -13.915], [-3.094, 8.886, -13.85], [0.688, 2.399, -13.887], [-0.756, 4.389, -13.701], [-1.622, 1.277, -13.792], [-3.831, 5.03, -13.687], [-0.734, 10.114, -13.612], [-3.506, 6.96, -12.787], [0.212, 0.623, -12.615], [-5.022, 9.611, -12.477], [-5.544, 5.953, -12.198], [-2.789, 3.018, -12.136], [0.337, 8.786, -12.091], [-2.887, 10.636, -12.075], [-0.004, 6.381, -12.071], [-4.945, 3.798, -11.991], [2.296, 7.762, -11.798], [-1.744, 8.173, -11.825], [1.34, 4.28, -11.772], [-0.967, 4.443, -11.525], [-0.272, 2.381, -11.553], [-4.155, 8.165, -11.156], [-1.946, 6.391, -9.922], [-2.025, 1.568, -9.831], [-2.06, 9.787, -9.826], [1.904, 6.121, -9.81], [-6.066, 6.564, -9.815], [-0.003, 2.001, -8.267], [-3.993, 6.05, -8.362], [-0.016, 9.998, -8.311], [-4.06, 10.017, -8.245], [-0.058, 6.051, -8.2], [-7.985, 4.01, -6.975], [-4.008, 4.024, -7.052], [-0.058, 4.01, -6.975], [-4.025, 8.006, -6.972], [-0.0, 8.04, -6.931], [-5.983, 4.009, -5.701], [1.976, 4.003, -5.697], [2.031, 8.032, -5.683], [-2.046, 4.013, -5.69], [-2.021, 8.028, -5.67], [-2.006, 10.03, -4.14], [-6.018, 6.018, -4.14], [2.006, 6.018, -4.14], [-2.006, 2.006, -4.14], [-2.006, 6.018, -4.14], [0.0, 10.03, -2.588], [-4.012, 6.018, -2.588], [-4.012, 10.03, -2.588], [0.0, 2.006, -2.588], [0.0, 6.018, -2.588], [-4.012, 4.012, -1.294], [-4.012, 8.024, -1.294], [0.0, 0.0, -1.294], [0.0, 4.012, -1.294], [0.0, 8.024, -1.294], [-6.018, 4.012, 0.0], [2.006, 4.012, 0.0], [2.006, 8.024, 0.0], [-2.006, 4.012, 0.0], [-2.006, 8.024, 0.0], [-2.006, 10.03, 1.552], [-6.018, 6.018, 1.552], [2.006, 6.018, 1.552], [-2.006, 2.006, 1.552], [-2.006, 6.018, 1.552], [0.0, 10.03, 3.104], [-4.012, 6.018, 3.104], [-4.012, 10.03, 3.104], [0.0, 2.006, 3.104], [0.0, 6.018, 3.104], [-4.012, 4.012, 4.398], [-4.012, 8.024, 4.398], [0.0, 0.0, 4.398], [0.0, 4.012, 4.398], [0.0, 8.024, 4.398], [-6.022, 4.068, 5.69], [2.008, 4.045, 5.716], [2.01, 8.007, 5.693], [-2.002, 3.931, 5.691], [-2.011, 8.026, 5.646], [-2.011, 5.991, 7.13], [-2.011, 10.044, 7.158], [2.001, 6.046, 7.298], [-5.975, 6.069, 7.283], [-2.002, 1.93, 7.306], [-3.935, 5.984, 8.778], [-0.088, 6.114, 8.785], [-0.068, 9.96, 8.761], [-3.96, 10.026, 8.822], [0.039, 2.053, 8.852], [-3.956, 3.932, 10.061], [-0.498, 4.168, 10.059], [-3.598, 7.972, 10.083], [-7.382, 3.929, 10.153], [-0.571, 8.052, 10.193], [-0.224, 1.924, 11.11], [2.216, 5.381, 11.572], [-2.18, 3.556, 11.699], [-2.175, 1.354, 11.774], [-0.245, 9.95, 12.003], [-5.456, 4.281, 11.869], [-2.225, 8.414, 11.959], [-1.228, 6.095, 12.081], [0.751, 7.556, 12.058], [-4.518, 7.1, 12.14], [-2.772, 10.546, 12.159], [3.232, 7.663, 12.269], [0.194, 4.088, 12.282], [-3.283, 5.23, 12.514], [-6.583, 6.143, 12.564], [-4.003, 9.157, 13.717], [-7.052, 4.273, 13.851], [-0.357, 2.404, 13.854], [-3.639, 3.412, 13.89], [0.651, 5.902, 13.87], [1.576, 9.155, 13.896], [-2.779, 6.87, 13.924], [-0.667, 7.995, 13.904], [-1.723, 10.178, 13.971], [-6.112, 7.757, 13.959], [-4.917, 5.536, 13.992], [-1.512, 4.625, 13.968], [2.753, 7.101, 14.336], [-4.432, 7.303, 15.642], [2.342, 5.391, 15.658], [0.174, 4.165, 15.642], [-1.061, 6.345, 15.647], [-2.29, 8.516, 15.652], [-3.502, 10.644, 15.678], [-0.736, 0.771, 15.675], [1.058, 7.554, 15.684], [-0.105, 9.701, 15.658], [-5.356, 3.838, 15.672], [-6.632, 6.011, 15.665], [-1.975, 2.916, 15.642], [-3.203, 5.086, 15.67], [-3.971, 8.939, 17.378], [2.798, 7.098, 17.395], [0.623, 5.86, 17.376], [-0.616, 8.035, 17.39], [-1.801, 10.179, 17.392], [-7.052, 4.318, 17.374], [-0.295, 2.478, 17.378], [-2.447, 1.242, 17.38], [-3.675, 3.388, 17.372], [-4.903, 5.569, 17.339], [-6.141, 7.703, 17.366], [-1.52, 4.631, 17.369], [-2.736, 6.79, 17.355], [-3.509, 10.638, 19.076], [-0.763, 0.763, 19.071], [1.082, 7.578, 19.081], [-0.126, 9.715, 19.131], [-5.355, 3.865, 19.104], [-6.597, 6.006, 19.061], [0.185, 4.165, 19.048], [-2.002, 2.93, 19.081], [-3.214, 5.102, 19.091], [-4.412, 7.244, 19.069], [2.345, 5.392, 19.042], [-1.062, 6.341, 19.111], [-2.285, 8.476, 19.125], [-7.099, 4.338, 20.75], [-0.29, 2.46, 20.759], [-2.44, 1.26, 20.832], [-3.655, 3.392, 20.83], [-4.916, 5.582, 20.789], [-6.093, 7.71, 20.758], [0.673, 5.866, 20.776], [-1.518, 4.597, 20.786], [-2.729, 6.784, 20.847], [-4.02, 8.946, 20.789], [2.782, 7.064, 20.743], [-0.58, 8.0, 20.879], [-1.842, 10.194, 20.791]]}}], "notes_on_the_results": {"notes": ["in cells 1, 2, 3 and 4 the two interfaces together are rich in the semiconductor's anions, as the search could choose among a face's endings and add atoms; a real contact with fewer to draw on could have another barrier", "in all of its cells the two crystals have mixed, so the interface isn't abrupt: the barrier there is that of the mixed layer found, and not of the contact's own crystal and face, and the interface energy includes the heat of that reaction, as far as this thin cell and short search let it go", "the search could add or remove atoms at the chemical potentials given, as if from a reservoir, and the interface energy includes what that gained; had the two crystals been their only source, with pure elements left over or the alloy's proportions shifted, the same cells would give 0.16 J/m², or less if those elements reacted in turn", "along (001) this ordered alloy is a stack of pure planes, and the search tried only three of each face's four endings, so which parent compound's layer meets the contact, and a surplus of up to a plane, may come from that limit or from only a slight preference"]}, "run_times": ["structure search with the learned potential PET-MAD, 8 runs (109 to 233 atoms): 496 to 1,336 s each on 16 vCPUs (AMD EPYC, Intel Xeon).", "r²SCAN relaxation in our DFT code, 4 runs (146 to 186 atoms): 397 to 1,059 s each on 16 vCPUs (AMD EPYC, Intel Xeon).", "r²SCAN single point in our DFT code (184 atoms): 7,389 s on 60 vCPUs (Intel Xeon).", "r²SCAN single point in our DFT code, 3 runs (146 to 186 atoms): 956 to 1,366 s each on 60 vCPUs (AMD EPYC, Intel Xeon)."]}